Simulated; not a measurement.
{"formula": "ErFe6Sn6", "space_group": "Cmcm", "property": "orbital make-up of the electronic states", "method": {"name": "r²SCAN, with Löwdin's projections of the states", "program": "our DFT code", "known_error": "In our tests on 61 crystals, our DFT code and VASP agreed within 0.05 eV on a centre and 1 point on a share nine times in ten, but another choice of orbitals often changes a share by 10 to 60% of itself, and typically moves a centre by 0.1 eV, or by 0.3 for an early metal's d and 0.7 for a metal's p."}, "notes": ["Our DFT code projects the states on free atoms' orbitals, made orthogonal by Löwdin's method, and our own script averages over energy, so counts and shares are approximate.", "A shell's centre is the mean energy of the middle 80% of its filled states, over all its element's atoms, and its marks are the means around their 10% and 90% points. Its count includes its share of the bonds, so a formally empty shell has one too.", "Energies are from the Fermi level, and states are counted down to −12 eV, or −17 for Er 5d, Sn 5s and Sn 5p. A shell may have gaps between its marks, so its centre is a mean and needn't be a level. Weight in a distant band can pull a mark far out, and the centre too.", "Densities of states are of both spins, and are converged to about 5%, except beside narrow peaks and in dips. Those at the Fermi level are averaged over about 0.1 eV, so beside a steep edge they take in its tail.", "The rest of the states lies in shells that aren't named, such as most elements' outer s, or in no orbital, as between the atoms. Most metals' empty p shells aren't projected on, so their neighbours' counts and shares take in part of that weight.", "The d shell of Er is wide enough to take in part of the neighbours' states, so its weight in the filled states and at the Fermi level can be too high.", "These states are calculated without spin–orbit coupling, which would split Sn 5p.", "The remaining notes are on the crystal's structure and ground state.", "Er is calculated as trivalent, with its 4f electrons held in the core, so their moment and levels are left out. Its PAW file is pslibrary's, regenerated with an added f projector that was set by agreement with VASP.", "r²SCAN puts the magnetic metals Cr, Fe and Co too low in energy beside many of their compounds, so one that has been made can seem unstable, most of all where that element is among its competing phases. r²SCAN puts grey tin, the reference for Sn, about 0.1 eV per atom too far below white tin, the metal (against the real difference in Mehl et al., arXiv:2010.07168). So a metal's formation energy can be about 0.1 eV too high for each Sn atom, as our fit to measured intermetallics also finds, with a wide scatter. That changes its energy above the hull only where elemental Sn is a competing phase.", "r²SCAN can give a metal moments that are too large, or that the real one lacks, and can choose the wrong order."], "structure": {"cell": {"a": 8.945, "b": 37.392, "c": 5.409}, "sites": [["Er", "4c", 0, 0.063, 0.25], ["Er", "4c", 0, 0.8103, 0.25], ["Fe", "8d", 0.25, 0.25, 0], ["Fe", "8e", 0.2467, 0, 0], ["Fe", "8g", 0.2472, 0.1876, 0.25], ["Fe", "8g", 0.2463, 0.9373, 0.25], ["Fe", "16h", 0.2467, 0.125, 0.001], ["Sn", "4c", 0, 0.1468, 0.25], ["Sn", "4c", 0, 0.2304, 0.25], ["Sn", "4c", 0, 0.3961, 0.25], ["Sn", "4c", 0, 0.4792, 0.25], ["Sn", "4c", 0, 0.6447, 0.25], ["Sn", "4c", 0, 0.7272, 0.25], ["Sn", "4c", 0, 0.895, 0.25], ["Sn", "4c", 0, 0.9791, 0.25], ["Sn", "8g", 0.1644, 0.3129, 0.25], ["Sn", "8g", 0.1647, 0.5623, 0.25]], "relaxed_in": "r²SCAN", "starting_structure": "a measured one from the Crystallography Open Database"}, "values": {"filled_shells": {"Er 5d": {"electrons_per_atom": 2.6, "centre_eV": -2.97, "lower_mark_eV": -8.0, "upper_mark_eV": -0.6}, "Fe 3d": {"electrons_per_atom": 6.8, "centre_eV": -2.9, "lower_mark_eV": -4.6, "upper_mark_eV": -1.0}, "Sn 5s": {"electrons_per_atom": 1.4, "centre_eV": -8.11, "lower_mark_eV": -10.9, "upper_mark_eV": -3.4}, "Sn 5p": {"electrons_per_atom": 2.9, "centre_eV": -3.86, "lower_mark_eV": -8.0, "upper_mark_eV": -1.2}}, "states_at_the_fermi_level_per_eV_per_atom": 0.39, "mean_states_per_eV_per_atom_in_ranges_from_the_fermi_level": {"−1.5 to 0 eV": 0.64, "−0.3 to 0 eV": 0.27, "0 to 0.3 eV": 0.46, "0 to 1.5 eV": 0.83}, "shares_at_the_fermi_level_percent": {"Fe 3d": 59, "Sn 5p": 19, "Er 5d": 12, "Sn 5s": 4, "the rest": 6}, "states_at_the_fermi_level_per_eV_per_atom_of_its_element": {"Er 5d": 0.6, "Fe 3d": 0.5, "Sn 5s": 0.035, "Sn 5p": 0.16}}, "ground_state": {"method": "r²SCAN", "program": "our DFT code", "energy_above_hull_meV_per_atom": 62, "magnetic_order_without_4f_moments": "antiferromagnetic"}, "notes_on_the_results": {"notes": ["Within 1.5 eV of the Fermi level the density of states, per eV and atom and averaged over about 0.1 eV, is highest (1.39) at +1.15 eV. Within 1.5 eV of the Fermi level it is lowest (0.24) at −0.20 eV."]}, "run_times": {"this_property": ["Our DFT code, r²SCAN single point with density of states (104 atoms, 84 k-points, 288-point k-mesh for the density of states, spin-polarised): 54 min on 32 vCPUs (Intel Xeon)."]}}